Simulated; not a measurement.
{"formula": "Y3PtN", "space_group": "Cmcm", "property": "Bader charges", "method": {"name": "r²SCAN, with Bader's analysis of an all-electron density by linearised augmented plane waves (LAPW), on the structure that was relaxed by PAW", "program": "The DFT code, after a first analysis in the DFT code", "known_error": "LAPW is used since a first analysis by PAW showed a very flat density between the atoms. There a small change of the density can create, remove or multiply the electrons outside the atoms, and the DFT code warns that even a small error or strain can change an atom's charge by over 1 e. We give no figure for LAPW's own error, and these values are for one functional, one volume and one k-mesh, and for its default basis. A larger basis can still change or remove a faint maximum."}, "notes": ["Sites are numbered by element in the order of the structure's list, and are given only where an element's atoms differ by 0.05 e or more.", "A Bader charge is not an oxidation state: in a salt it's usually smaller, and in an alloy it also counts how the atoms share the space.", "Our own script averages the atoms' charges, and gives any maximum of the density on a bond between two like atoms of a non-metal or metalloid to those atoms.", "Electrons between the atoms, as in an electride, count as an atom's unless the density has a maximum there.", "The values leave out spin–orbit coupling.", "The remaining notes are on the crystal's structure and ground state.", "r²SCAN can give a metal moments that are too large, or that the real one lacks, and can choose the wrong order."], "caution": "The crystal's structure or ground state is in some doubt; see the notes after the results.", "values": {"mean_charges_e": {"Y": 1.56, "Pt": -2.59, "N": -2.03}, "charges_of_unlike_sites_e": {"Y1": 1.47, "Y2": 1.6}, "mean_basin_volumes_Å3": {"Y": 16.7, "Pt": 36.4, "N": 16.8}, "electrons_outside_the_atoms_per_formula_unit": 0.06}, "structure": {"cell": {"a": 3.626, "b": 12.434, "c": 9.211}, "sites": [["Y", "4c", 0, 0.0616, 0.25], ["Y", "8f", 0, 0.3712, 0.0605], ["Pt", "4c", 0, 0.7451, 0.25], ["N", "4a", 0, 0, 0]], "relaxed_in": "r²SCAN", "starting_structure": "a calculated one from the Alexandria database"}, "ground_state": {"method": "r²SCAN", "program": "dft", "energy_above_hull_meV_per_atom": 94, "magnetic_order": "ferromagnetic", "kind_of_order_is_decided_in_this_method": false}, "notes_on_the_results": {"notes": ["The density has maxima away from the nuclei, whose 0.06 electrons per formula unit belong to no atom.", "Those maxima are faint: on the way to a nearby nucleus the density falls by at most 0.23%. The charges of a formula unit's atoms add up to the electrons outside the atoms, and so depend on them too.", "No other run in this record confirms LAPW's figures.", "The LAPW run was spin-polarised, and its cell of 10 atoms ended with an absolute magnetisation of 1.56 μB, for the first analysis's 1.55. Its warning lost_moment compares with the moments that it began with.", "The remaining notes are on the crystal's structure and ground state.", "The magnetic order is undecided, since no order with opposed spins was tried."]}, "run_times": {"this_property": ["r²SCAN single point with Bader charges, 2 runs (10 atoms, 432 k-points, spin-polarised): 42 to 58 s each on 16 vCPUs (AMD EPYC).", "r²SCAN all-electron LAPW single point with Bader charges (10 atoms, 432 k-points, spin-polarised): 9.5 min on 4 vCPUs (Intel Xeon).", "Together these used 65 vCPU-minutes."]}}